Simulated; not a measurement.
{"formula": "Na3Al(PO4)2", "space_group": "C2/m", "property": "orbital make-up of the electronic states", "method": {"name": "r²SCAN, with Löwdin's projections of the states", "program": "our DFT code", "known_error": "In our tests on 61 crystals, our DFT code and VASP agreed within 0.05 eV on a centre and 1 point on a share nine times in ten, but another choice of orbitals often changes a share by 10 to 60% of itself, and typically moves a centre by 0.1 eV, or by 0.3 for an early metal's d and 0.7 for a metal's p."}, "notes": ["Our DFT code projects the states on free atoms' orbitals, made orthogonal by Löwdin's method, and our own script averages over energy, so counts and shares are approximate.", "A shell's centre is the mean energy of the middle 80% of its filled states, over all its element's atoms, and its marks are the means around their 10% and 90% points. Its count includes its share of the bonds, so a formally empty shell has one too.", "What a shell has below the lowest energy that is counted, as in the 2s bands of N, O and F, is left out, so its count can be short.", "Energies are from the valence-band top, and states are counted down to −12 eV. A shell may have gaps between its marks, so its centre is a mean and needn't be a level. Weight in a distant band can pull a mark far out, and the centre too.", "The shares of the highest filled and the lowest empty state are means over any states that are degenerate with them. Those within 0.3 eV can differ, since a flatter band nearby can outweigh that state.", "The remaining notes are on the crystal's structure and ground state.", "The gap in r²SCAN is typically 20 to 30% too narrow, by our tests."], "caution": "Some of these results are doubtful; see the notes after them.", "values": {"filled_shells": {"Al 3p": {"electrons_per_atom": 0.8, "centre_eV": -5.89, "lower_mark_eV": -8.3, "upper_mark_eV": -2.9}, "P 3p": {"electrons_per_atom": 1.1, "centre_eV": -5.33, "lower_mark_eV": -6.9, "upper_mark_eV": -2.9}, "O 2p": {"electrons_per_atom": 5.1, "centre_eV": -2.98, "lower_mark_eV": -6.7, "upper_mark_eV": -0.8}}, "shares_within_0.3_eV_of_the_valence_band_top_percent": {"O 2p": 98, "the rest": 1}, "shares_within_0.3_eV_of_the_conduction_band_bottom_percent": {"O 2p": 2, "the rest": 97}, "shares_of_the_highest_filled_state_percent": {"O 2p": 99, "the rest": 1}, "shares_of_the_lowest_empty_state_percent": {"O 2p": 1, "the rest": 99}}, "structure": {"cell": {"a": 8.299, "b": 5.211, "c": 6.972, "beta": 90.69}, "sites": [["Na", "2a", 0, 0, 0], ["Na", "4i", 0.3057, 0, 0.7713], ["Al", "2c", 0, 0, 0.5], ["P", "4i", 0.3464, 0, 0.2862], ["O", "4i", 0.2196, 0, 0.4441], ["O", "4i", 0.2673, 0, 0.0905], ["O", "8j", 0.0439, 0.2581, 0.6935]], "relaxed_in": "r²SCAN", "starting_structure": "a calculated one, made by putting other elements into a structure from the Materials Project or the Crystallography Open Database and relaxing it with the learned potential PET-OMat"}, "ground_state": {"method": "r²SCAN", "program": "our DFT code", "energy_above_hull_meV_per_atom": 0, "magnetic_order": "none"}, "notes_on_the_results": {"notes": ["The rest of the states lies in shells that aren't named, such as most elements' outer s, or in no orbital, as between the atoms. At the conduction-band bottom it is so large that the named shells are a poor description. Most metals' empty p shells aren't projected on, so their neighbours' counts and shares take in part of that weight."]}, "run_times": {"this_property": ["Our DFT code, r²SCAN single point with density of states (14 atoms, 144 k-points, 1,352-point k-mesh for the density of states): 22 s on 16 vCPUs (Intel Xeon)."]}}